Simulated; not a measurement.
{"formula": "BaPtAuAl5", "space_group": "Imm2", "property": "surface energy and work function", "of": {"face": "(0 0 1)", "terminations": ["half a plane of BaAl, with 2 Al at 1.63 Å and Pt at 2.38 Å beneath it as cut", "half a plane of BaAl, with 2 Al at 1.61 Å and Au at 2.45 Å beneath it as cut"]}, "method": {"name": "r²SCAN on a slab", "program": "dft", "known_error": "In our r²SCAN tests, work functions were 0.2 eV too low on average and up to 0.7 (37 faces of 16 crystals), and five elements' mean surface energies within 21% of measurement; compounds' are untested."}, "notes": ["The surface stress is rough: in our test on one face of a metal, it went from 0.8 to 1.9 N/m with the mesh and the thickness.", "The cut leaves half of one plane on each side, and a face that ends in a whole plane can have very different values.", "The cut breaks 19.3 Al–Al (2.99 to 3.24 Å), 19.3 Ba–Al (3.49 to 3.83 Å), 3.2 Ba–Au (3.44 Å), 3.2 Ba–Pt (3.50 Å), 1.6 Au–Al (2.45 Å) and 1.6 Pt–Al (2.38 Å) bonds per nm², for the two new faces together.", "The slab's two sides differ, so its energy and stress are their means, and any pair of numbers is in the order of the terminations.", "The slab is bare and stoichiometric. A learned potential (PET-OMat) chose its cut and starting positions, from which r²SCAN relaxed it, with its middle held. A reconstruction may have been missed, and no other thickness was tried.", "The values leave out spin–orbit coupling."], "caution": "Some of these results are doubtful; see the notes after them.", "structure": {"cell": {"a": 4.229, "b": 7.369, "c": 10.335}, "sites": [["Ba", "2a", 0, 0, 0], ["Pt", "2b", 0, 0.5, 0.2303], ["Au", "2b", 0, 0.5, 0.7628], ["Al", "2b", 0, 0.5, 0], ["Al", "4d", 0, 0.1826, 0.6576], ["Al", "4d", 0, 0.1933, 0.3441]], "relaxed_in": "r²SCAN", "starting_structure": "a calculated one from the Open Quantum Materials Database", "slab": {"atoms": 48, "thickness_A": 15.5, "surface_cell": {"a": 7.37, "b": 8.46, "gamma": 90.0}}}, "values": {"mean_surface_energy_J_per_m2": 1.09, "work_function_eV": [3.14, 3.14], "mean_tensile_surface_stress_averaged_over_directions_N_per_m": 0.4, "outer_atoms_move_out_from_slab_middle_A": [{"Al": 0.14, "Ba": -0.01}, {"Al": 0.21, "Ba": 0.0}]}, "ground_state": {"method": "r²SCAN", "program": "dft", "energy_above_hull_meV_per_atom": 0, "magnetic_order": "none"}, "notes_on_the_results": {"notes": ["Relaxing moves Al atoms by up to 1.2 Å, so the values are of a face that has rearranged, and may no longer end as it was cut.", "Another cut of this face gives 1.06 J/m², as the mean of its two sides."]}, "run_times": {"this_property": ["The learned potential PET-OMat, first guess at the structure, which DFT may not use (8 atoms): 10 s on 4 vCPUs (Intel Xeon).", "The learned potential PET-OMat, screening and relaxations of candidate slabs, 3 runs (at most 112 atoms): from 44 s (1 face) to 3.5 min (13 faces) on 16 vCPUs, summing to 5.0 min.", "r²SCAN relaxation in a fixed cell, 5 runs (cell with vacuum): from 41 s (40 atoms, 20 k-points, 6 steps) to 1.8 min (48 atoms, 25 k-points, 9 steps) on 16 vCPUs, summing to 5.7 min.", "r²SCAN single point, 9 runs: from 21 s (8 atoms, 1,488 k-points) to 1.9 min (48 atoms, 56 k-points, cell with vacuum) on 16 vCPUs, summing to 7.8 min.", "Together these used 4.9 vCPU-hours.", "These runs were for 5 cuts of its faces together."]}}